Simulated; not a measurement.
{"material": "amorphous SiO₂/largely crystalline HfO₂ with an oxide layer of 50% Bi and 50% Rb", "family": "dipole layers between amorphous silica and largely crystalline hafnia", "design": {"dopant": "Rb", "codopant": "Bi", "share": 50}, "added_cations_1e14_per_cm2": {"Bi": 3.63, "Rb": 3.63}, "method": "Learned potentials made this structure. NEP89 quenched the two films, and PET-MAD relaxed them, and then, with every mass set to 25 u, melted the middle of the stack at 5000 K, held it at 3200 K for 4.5 ps, cooled it to 1400 K in 9 ps and then to 100 K, and relaxed it. r²SCAN at 500 eV (PAW, Γ point, dipole correction) then relaxed it for up to 12 steps, towards 0.12 eV/Å. Atoms tagged 0 stayed where the potentials put them, and those tagged 2 moved as one body. The undoped stacks' and crystalline oxides' values were calculated beforehand in the DFT code, with the same PAW files. A threshold shift is the vacuum step of a blank, which is the same stack with a layer of HfO₂, less this stack's.", "check_against_measurements": "This method missed its check: for six elements, differences between mean shifts were 0.32 V off, where 0.25 was allowed and predicting no change gives 0.44. That supports a large change's direction, and not its size. The other quantities are unchecked. No measured shift was compared for Bi. No measured shift was compared for Rb.", "limits": "There is no silicon channel, gate metal or fixed charge, and the layer was put at the interface by hand. The potentials have no explicit long-range electrostatics. PET-MAD's energies favour large dipoles more than r²SCAN's do, so it probably exaggerates differences between layers. The slab's free faces can set its gap. The melt's height is fixed by an assumed volume for each oxide, which the added thickness mostly repeats.", "note": "This is one small glass. Its step scatters from glass to glass by 0.6 to 1.2 V, depending on the layer, so only the mean of many is a prediction. A state's shares are as the DFT code divides it among the atoms, and another division would give other shares.", "zero_of_the_shifts": "The blank only adds HfO₂ to HfO₂, which should shift nothing, yet its vacuum step lies 0.26 ± 0.05 V from that of the stack with no layer, for an unknown cause. So the zero of these shifts is unsure by about that much, and those from the blank were mostly more negative than the measured ones.", "threshold_shift_of_all_cells_V": {"mean": -1.422, "standard_error": 0.084, "cells": 125, "mean_from_the_stack_with_no_layer": -1.171}, "r2SCAN": {"vacuum_step_hafnia_less_silica_eV": -0.795, "slab_gap_eV": 3.135, "highest_filled_state_shares": {"O": 0.94, "Si": 0.06, "Hf": 0.0, "Bi": 0.0, "Rb": 0.0}, "lowest_empty_state_shares": {"O": 0.43, "Si": 0.01, "Hf": 0.03, "Bi": 0.5, "Rb": 0.02}, "threshold_shift_V": -0.5, "largest_force_left_eV_per_angstrom": 0.253, "dopants": {"Bi": {"effective_coordination_number": 4.0, "oxygen_bond_angstrom": 2.237, "share_of_its_oxygens_on_Si": 0.43, "share_of_its_oxygens_on_Hf": 0.57}, "Rb": {"effective_coordination_number": 5.2, "oxygen_bond_angstrom": 2.918, "share_of_its_oxygens_on_Si": 0.72, "share_of_its_oxygens_on_Hf": 0.28}}, "Si_O_Si_bridges": 41, "oxygens_on_one_Si": 14, "O_O_bonds": 0}, "structure_from_the_learned_potentials": {"cell_angstrom": [10.5, 10.5, 30.0], "elements": "O O Si O O O O Si O O O Si O O O Si O Si Si O O O O O O O Si O Si Si O O O Si O O Si O Si O Si O O O O Si O O Si O Si O O O O Si O O Si O O Si Si O O Si Si O Si Si O O O O Hf O O O O O O O O O Hf Hf O Hf Hf O O Hf O Hf O O O Hf O Hf Hf O O O O O O Hf Hf O O O Hf Hf O O Hf O Hf O O Hf O O O Hf O O O O Hf Hf O Hf O O O Hf O O O O Hf Hf Bi O Bi Rb O Rb O O O Rb Bi Bi Rb O O O", "tags": "1000100110000110010010110010011010101111100110011111001110000100111100112212111222122212111221121121212122212211121212112222122111122211211121211111111111111111", "positions_angstrom": [[6.446, 9.151, 10.023], [10.329, 9.98, 5.67], [3.38, 1.358, 6.373], [6.757, 5.049, 8.567], [1.11, 9.867, 10.001], [6.169, 8.656, 5.87], [4.841, 9.188, 8.052], [9.615, 2.556, 16.58], [4.834, 5.894, 14.328], [3.032, 5.545, 5.445], [8.821, 7.913, 5.746], [7.364, 7.682, 6.413], [7.902, 3.769, 6.598], [7.888, 7.019, 10.569], [3.054, 1.578, 10.437], [0.332, 0.782, 6.488], [10.494, 8.426, 7.778], [4.202, 2.002, 9.353], [10.331, 9.633, 8.868], [9.469, 2.91, 8.594], [9.488, 3.814, 11.112], [4.723, 3.605, 9.194], [5.657, 5.606, 10.827], [7.181, 0.124, 7.837], [10.488, 4.592, 6.89], [1.016, 7.548, 5.479], [10.378, 3.288, 9.868], [3.54, 8.05, 6.107], [9.413, 3.357, 7.034], [5.229, 7.338, 13.872], [7.923, 0.009, 14.286], [0.295, 0.471, 8.092], [7.969, 2.311, 12.793], [10.304, 8.426, 6.148], [4.128, 8.354, 13.232], [1.853, 0.997, 6.053], [0.74, 10.333, 13.385], [6.48, 7.361, 12.742], [1.633, 0.782, 10.703], [6.078, 3.207, 18.01], [8.679, 1.408, 13.993], [9.912, 2.078, 6.166], [6.963, 6.157, 6.11], [6.918, 3.313, 10.631], [0.886, 4.502, 9.381], [3.625, 4.202, 6.211], [1.872, 6.428, 7.61], [0.04, 8.947, 12.997], [7.736, 8.288, 9.534], [5.382, 0.947, 9.675], [6.001, 4.37, 9.802], [10.181, 1.078, 13.492], [3.558, 1.579, 7.98], [3.666, 2.724, 5.522], [3.199, 2.904, 17.192], [6.023, 10.204, 8.76], [1.81, 0.349, 12.257], [4.324, 0.111, 5.906], [2.386, 6.914, 6.127], [5.187, 4.408, 6.579], [7.48, 7.823, 8.013], [6.913, 6.284, 11.655], [4.714, 9.126, 6.451], [2.556, 3.998, 7.435], [8.674, 7.367, 15.223], [8.04, 3.574, 11.781], [6.621, 3.497, 19.522], [1.56, 10.177, 14.769], [6.7, 4.818, 6.956], [1.29, 4.928, 7.846], [7.687, 5.044, 12.413], [9.051, 9.238, 9.742], [6.366, 5.808, 24.491], [1.116, 8.562, 22.73], [2.889, 3.855, 19.007], [1.108, 5.834, 22.539], [8.046, 4.302, 19.24], [5.827, 8.277, 15.167], [4.498, 0.093, 18.591], [4.62, 8.564, 22.718], [4.619, 0.589, 22.533], [6.367, 0.558, 24.486], [0.902, 10.255, 18.809], [2.864, 5.809, 24.485], [9.869, 9.682, 23.028], [8.115, 1.845, 24.123], [4.125, 2.435, 19.725], [8.115, 7.094, 24.12], [0.916, 0.861, 20.48], [9.884, 7.3, 20.691], [5.012, 0.931, 15.736], [4.616, 1.847, 24.117], [4.615, 3.312, 22.728], [4.794, 0.74, 20.464], [6.092, 4.476, 20.733], [9.866, 8.247, 24.555], [1.213, 7.658, 18.811], [8.117, 0.519, 20.363], [6.364, 8.249, 24.542], [4.669, 6.357, 20.31], [4.616, 7.099, 24.112], [9.975, 4.719, 20.875], [6.364, 2.999, 24.552], [2.749, 4.755, 20.897], [1.112, 3.31, 22.727], [9.863, 5.805, 24.491], [8.122, 8.559, 22.73], [10.028, 3.496, 19.206], [9.862, 4.429, 23.02], [9.863, 2.997, 24.548], [4.577, 7.832, 18.866], [6.691, 1.972, 20.15], [8.241, 6.114, 20.341], [2.863, 4.43, 23.02], [0.556, 1.955, 10.451], [2.87, 8.248, 24.541], [2.985, 8.826, 19.07], [9.87, 0.556, 24.499], [9.849, 8.646, 19.095], [6.562, 7.032, 20.467], [2.864, 2.998, 24.547], [2.869, 9.681, 23.016], [8.122, 0.583, 22.542], [4.617, 5.834, 22.535], [1.331, 2.47, 19.413], [1.114, 1.845, 24.119], [2.871, 0.557, 24.484], [2.893, 10.242, 20.743], [2.668, 9.339, 17.041], [6.381, 10.043, 20.937], [0.942, 10.348, 16.744], [6.366, 4.43, 23.022], [8.113, 3.305, 22.728], [1.113, 7.096, 24.119], [9.654, 1.935, 20.551], [10.014, 9.033, 16.855], [8.114, 5.833, 22.538], [1.198, 6.239, 20.457], [8.636, 2.389, 15.286], [8.264, 9.838, 18.818], [1.112, 0.587, 22.538], [1.065, 4.984, 18.79], [6.373, 9.682, 23.017], [4.744, 1.798, 17.49], [9.802, 7.022, 13.449], [8.813, 6.936, 18.424], [10.455, 6.312, 16.822], [5.854, 0.107, 12.339], [2.872, 7.401, 20.707], [2.768, 4.168, 14.727], [4.255, 5.24, 18.729], [9.902, 9.902, 20.881], [0.69, 6.198, 14.707], [3.405, 7.816, 10.427], [7.766, 9.136, 16.007], [3.919, 9.627, 15.219], [6.214, 5.797, 16.815], [0.463, 1.718, 16.262], [9.069, 2.042, 18.007], [9.913, 4.125, 16.956]]}, "structure_after_r2SCAN": {"cell_angstrom": [10.5, 10.5, 30.0], "elements": "O O Si O O O O Si O O O Si O O O Si O Si Si O O O O O O O Si O Si Si O O O Si O O Si O Si O Si O O O O Si O O Si O Si O O O O Si O O Si O O Si Si O O Si Si O Si Si O O O O Hf O O O O O O O O O Hf Hf O Hf Hf O O Hf O Hf O O O Hf O Hf Hf O O O O O O Hf Hf O O O Hf Hf O O Hf O Hf O O Hf O O O Hf O O O O Hf Hf O Hf O O O Hf O O O O Hf Hf Bi O Bi Rb O Rb O O O Rb Bi Bi Rb O O O", "tags": "1000100110000110010010110010011010101111100110011111001110000100111100112212111222122212111221121121212122212211121212112222122111122211211121211111111111111111", "positions_angstrom": [[6.431, 9.184, 10.0], [10.329, 9.98, 5.67], [3.38, 1.358, 6.373], [6.757, 5.049, 8.567], [1.065, 9.91, 10.024], [6.169, 8.656, 5.87], [4.841, 9.188, 8.052], [9.976, 3.38, 16.623], [4.66, 6.615, 14.386], [3.032, 5.545, 5.445], [8.821, 7.913, 5.746], [7.364, 7.682, 6.413], [7.902, 3.769, 6.598], [7.858, 7.09, 10.567], [2.937, 1.681, 10.383], [0.332, 0.782, 6.488], [10.494, 8.426, 7.778], [4.16, 2.023, 9.37], [10.331, 9.633, 8.868], [9.469, 2.91, 8.594], [9.42, 3.982, 11.084], [4.723, 3.605, 9.194], [5.61, 5.718, 10.811], [7.119, 0.212, 7.863], [10.488, 4.592, 6.89], [1.016, 7.548, 5.479], [10.313, 3.361, 9.886], [3.54, 8.05, 6.107], [9.413, 3.357, 7.034], [5.184, 7.98, 13.828], [8.185, 0.712, 14.871], [0.295, 0.471, 8.092], [7.997, 2.67, 12.994], [10.304, 8.426, 6.148], [4.234, 9.047, 13.077], [1.853, 0.997, 6.053], [0.668, 10.765, 13.47], [6.411, 7.628, 12.682], [1.543, 0.868, 10.698], [6.442, 4.12, 17.961], [8.861, 2.032, 14.26], [9.912, 2.078, 6.166], [6.963, 6.157, 6.11], [6.867, 3.436, 10.75], [0.874, 4.521, 9.379], [3.625, 4.202, 6.211], [1.872, 6.428, 7.61], [-0.303, 9.519, 13.183], [7.716, 8.325, 9.516], [5.294, 0.929, 9.736], [5.967, 4.435, 9.829], [10.288, 1.642, 13.591], [3.558, 1.579, 7.98], [3.666, 2.724, 5.522], [3.554, 3.876, 17.169], [5.973, 10.244, 8.776], [1.711, 0.501, 12.248], [4.324, 0.111, 5.906], [2.386, 6.914, 6.127], [5.187, 4.408, 6.579], [7.48, 7.823, 8.013], [6.824, 6.463, 11.668], [4.714, 9.126, 6.451], [2.556, 3.998, 7.435], [8.826, 7.93, 15.55], [8.009, 3.809, 11.857], [6.987, 4.455, 19.464], [1.595, 10.615, 14.772], [6.7, 4.818, 6.956], [1.29, 4.928, 7.846], [7.626, 5.275, 12.458], [9.029, 9.276, 9.722], [6.734, 6.813, 24.465], [1.484, 9.567, 22.705], [3.255, 4.829, 18.976], [1.476, 6.84, 22.513], [8.426, 5.23, 19.189], [5.871, 8.998, 15.02], [4.816, 1.045, 18.609], [4.988, 9.569, 22.693], [4.986, 1.594, 22.508], [6.734, 1.563, 24.461], [1.267, 11.179, 18.761], [3.232, 6.815, 24.459], [10.237, 10.687, 23.002], [8.482, 2.85, 24.098], [4.516, 3.422, 19.69], [8.483, 8.099, 24.095], [1.307, 1.79, 20.447], [10.236, 8.235, 20.689], [5.317, 1.749, 15.778], [4.984, 2.852, 24.092], [4.983, 4.318, 22.702], [5.159, 1.735, 20.459], [6.492, 5.466, 20.675], [10.234, 9.252, 24.53], [1.575, 8.628, 18.797], [8.49, 1.499, 20.321], [6.732, 9.254, 24.517], [5.041, 7.341, 20.281], [4.984, 8.104, 24.086], [10.331, 5.681, 20.859], [6.732, 4.004, 24.526], [3.128, 5.745, 20.872], [1.48, 4.315, 22.702], [10.231, 6.81, 24.465], [8.49, 9.564, 22.704], [10.413, 4.425, 19.236], [10.229, 5.434, 22.995], [10.23, 4.002, 24.522], [4.964, 8.793, 18.812], [7.066, 2.949, 20.127], [8.569, 7.04, 20.318], [3.23, 5.435, 22.995], [0.428, 2.01, 10.489], [3.237, 9.254, 24.516], [3.39, 9.804, 19.016], [10.237, 1.562, 24.474], [10.249, 9.564, 19.145], [6.933, 8.021, 20.452], [3.231, 4.003, 24.522], [3.237, 10.686, 22.991], [8.489, 1.588, 22.517], [4.985, 6.839, 22.509], [1.728, 3.416, 19.434], [1.482, 2.85, 24.094], [3.238, 1.562, 24.459], [3.253, 11.22, 20.728], [3.077, 10.284, 16.939], [6.756, 11.046, 20.907], [1.255, 11.138, 16.687], [6.734, 5.435, 22.996], [8.48, 4.311, 22.702], [1.481, 8.101, 24.094], [10.048, 2.884, 20.57], [10.226, 9.899, 16.885], [8.481, 6.838, 22.513], [1.583, 7.208, 20.437], [8.984, 3.242, 15.333], [8.605, 10.738, 18.794], [1.479, 1.592, 22.513], [1.425, 5.927, 18.8], [6.74, 10.687, 22.991], [5.066, 2.721, 17.464], [9.58, 7.556, 13.595], [9.139, 7.893, 18.412], [10.692, 7.148, 16.766], [6.756, 0.146, 12.303], [3.253, 8.396, 20.66], [2.696, 4.797, 14.685], [4.626, 6.205, 18.716], [10.262, 10.865, 20.848], [0.647, 6.776, 14.614], [3.489, 8.202, 10.594], [8.044, 9.783, 16.526], [4.25, 10.512, 15.036], [6.299, 6.556, 16.627], [0.812, 2.518, 16.25], [9.441, 2.894, 18.06], [10.324, 4.944, 16.982]]}, "run_times": ["melt and quench of 2 cells with the learned potential PET-MAD, 64 runs (160 atoms): 1,852 to 6,949 s each on 4 vCPUs (AMD EPYC, Intel Xeon).", "r²SCAN relaxation, 125 runs (160 atoms): 99 to 931 s each on 16 vCPUs (AMD EPYC, Intel Xeon).", "HSE06 single point, 3 runs (160 atoms): 389 to 431 s each on 16 vCPUs (AMD EPYC)."]}